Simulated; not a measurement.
{"formula": "PdAg3Au8", "space_group": "P-1", "property": "Mössbauer parameters", "of": {"nucleus": "197Au"}, "method": {"name": "r²SCAN", "program": "dft", "known_error": "Those of linear gold(I) were 11 to 38% too small, and those of square-planar gold(III) up to 1.9 mm/s off, most of all where the measured one is near zero."}, "notes": ["Spin–orbit coupling is left out, which can move the gradients at and beside Au. In our tests it moved some heavy elements' by next to nothing, and Bi's in Bi₂Se₃ by over half."], "caution": "Some of these results are doubtful; see the notes after them.", "values": {"sites": {"Au1": {"isomer_shift_mm_per_s": null, "quadrupole_splitting_mm_per_s": -0.41, "Vzz_1e21_V_per_m2": -3.64, "asymmetry": 0.59, "Vzz_axis": "at 36° to its shortest bond (to Au)"}, "Au2": {"isomer_shift_mm_per_s": null, "quadrupole_splitting_mm_per_s": -0.46, "Vzz_1e21_V_per_m2": -4.15, "asymmetry": 0.53, "Vzz_axis": "at 90° to its shortest bond (to Au)"}, "Au3": {"isomer_shift_mm_per_s": null, "quadrupole_splitting_mm_per_s": -0.25, "Vzz_1e21_V_per_m2": -2.29, "asymmetry": 0.53, "Vzz_axis": "towards a neighbouring Au"}, "Au4": {"isomer_shift_mm_per_s": null, "quadrupole_splitting_mm_per_s": -0.38, "Vzz_1e21_V_per_m2": -3.29, "asymmetry": 0.73, "Vzz_axis": "at 90° to its shortest bond (to Au)"}}}, "structure": {"cell": {"a": 5.021, "b": 5.021, "c": 8.72, "alpha": 107.33, "beta": 89.76, "gamma": 99.89}, "sites": [["Pd", "1a", 0, 0, 0], ["Ag", "1f", 0.5, 0, 0.5], ["Ag", "2i", 0.2517, 0.497, 0.2483], ["Au", "2i", 0.0024, 0.9994, 0.3308], ["Au", "2i", 0.2454, 0.4992, 0.9175], ["Au", "2i", 0.2498, 0.4987, 0.5825], ["Au", "2i", 0.498, 0.0007, 0.8354]], "relaxed_in": "r²SCAN", "starting_structure": "a calculated one from the Alexandria database"}, "ground_state": {"method": "r²SCAN", "program": "dft", "energy_above_hull_meV_per_atom": 3, "magnetic_order": "none"}, "notes_on_the_results": {"notes": ["The parameters are for atoms at rest. Velocities are for the γ ray of 77.3 keV. The splitting has the sign of eQVzz, for the ground level's tabulated quadrupole moment Q of +547 mb (Stone, IAEA, INDC(NDS)-0833, 2021). A site's number counts its element's sites in the structure's order.", "At Au1 the isomer shift comes out as −0.07 mm/s.", "At Au1, a coarser mesh of k-points changes the quadrupole splitting by 0.04 mm/s.", "At Au2 the isomer shift comes out as −0.11 mm/s.", "At Au2, a coarser mesh of k-points changes the quadrupole splitting by 0.05 mm/s.", "At Au3 the isomer shift comes out as +0.07 mm/s.", "At Au3, a coarser mesh of k-points changes the quadrupole splitting by 0.04 mm/s.", "At Au4 the isomer shift comes out as −0.07 mm/s.", "At Au4, a coarser mesh of k-points changes the quadrupole splitting by 0.04 mm/s.", "By Löwdin's projections in the DFT code, Au1's d orbitals hold 9.78 electrons, and dxy + dx²−y² − (dxz + dyz)/2 − dz² is +0.01, with z along the axis of Vzz; Au2's d orbitals hold 9.78 electrons, and dxy + dx²−y² − (dxz + dyz)/2 − dz² is +0.01, with z along the axis of Vzz; Au4's d orbitals hold 9.78 electrons, and dxy + dx²−y² − (dxz + dyz)/2 − dz² is 0.00, with z along the axis of Vzz. These counts move charge from anions to cations, so they compare only between sites with like neighbours, and to about 0.03 electron. A positive imbalance makes Vzz more positive, but uneven p orbitals, which aren't counted, often outweigh it.", "The isomer shift is against a source in Pt, from the density at the nucleus by a straight line that is fitted to the measured shifts of 12 sites. It misses those by nearly a fifth of their range, so the shift isn't given as a value."]}, "run_times": {"this_property": ["r²SCAN single point with electric field gradients (12 atoms, 1,056 k-points): 1.9 min on 16 vCPUs (Intel Xeon).", "r²SCAN single point with electric field gradients on a coarser k-mesh as a check (12 atoms, 480 k-points): 35 s on 16 vCPUs (Intel Xeon).", "r²SCAN single point (12 atoms, 480 k-points): 54 s on 16 vCPUs (AMD EPYC).", "Together these used 55 vCPU-minutes."]}}